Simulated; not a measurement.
{"subject": "BP with C on 6.25% of the B sites (2.7×10²¹ cm⁻³)", "series": ["Dopants on 6.25% of the B sites of BP (2.7×10²¹ cm⁻³)", "C on B in BP"], "host": {"name": "BP", "space_group": "F-43m", "conventional_vectors_ang": {"a": [4.536, 0.0, 0.0], "b": [0.0, 4.536, 0.0], "c": [0.0, 0.0, 4.536]}, "about": "Its lattice was relaxed beforehand in our DFT code, with r²SCAN.", "conduction_edge_at": "0.82 of the way from Γ to X", "valence_edge_at": "Γ"}, "cell": {"about": "One neutral dopant in a periodic cell with the undoped lattice, so the dopants form an ordered array, all of them substitutional, with no pairs, clusters or compensating defects. It doesn't show whether so much can be dissolved, or how much of it would be active in a real sample. In particular, one neutral dopant can't form a negative DX centre by taking another's electron.", "formula": "B15P16C", "nearest_dopants_apart_ang": 7.9, "vectors_ang": [[-4.536, 4.536, 4.536], [4.536, -4.536, 4.536], [4.536, 4.536, -4.536]]}, "structure": {"method": "r²SCAN in VASP 6.6.1 (our patched build), on a k-mesh of 4×4×4, shifted off Γ, with our own optimiser. PBEsol first relaxed 6 starts with no symmetry in a cell of 64 atoms: the dopant on its site, with its neighbours moved out or in, with a bond broken in either of two ways, and shaken. r²SCAN then relaxed the lowest few there, each with the symmetry that it nearly had, and the best once more with no symmetry and a bond stretched. The lowest, and up to three others that might be lower at this concentration, were then relaxed in this cell. A form with less symmetry is taken only if it's lower by about 0.03 eV. In r²SCAN, a dopant whose valence differs from the replaced atom's began with a moment, and unless one is given lost it, or was lower without it. A hybrid's own relaxation, which wasn't run, might trap a carrier that this leaves free.", "site": "B site, beside 4 P", "point_group": "-43m", "keeps_the_site's_symmetry": true, "dopant's_move_ang": 0.0, "bonds_ang": ["P 1.940", "P 1.940", "P 1.940", "P 1.940"], "the_replaced_atom's_bonds_ang": ["P 1.964", "P 1.964", "P 1.964", "P 1.964"], "atoms_near_the_dopant_ang": ["C 0.000 0.000 0.000", "P 1.120 -1.120 -1.120", "P -1.120 1.120 -1.120", "P 1.120 1.120 1.120", "P -1.120 -1.120 1.120", "B 0.012 -2.256 2.256", "B 0.012 2.256 -2.256", "B -2.256 0.012 2.256", "B 2.256 2.256 -0.012", "B 2.256 -0.012 2.256", "B -2.256 2.256 0.012", "B -0.012 2.256 2.256", "B -0.012 -2.256 -2.256", "B 2.256 0.012 -2.256", "B 2.256 -2.256 0.012", "B -2.256 -0.012 -2.256", "B -2.256 -2.256 -0.012", "P -1.143 1.143 3.402", "P -1.143 -1.143 -3.402", "P -1.143 -3.402 -1.143", "P -1.143 3.402 1.143", "P 1.143 -3.402 1.143", "P -3.402 -1.143 -1.143", "P 1.143 1.143 -3.402", "P 3.402 1.143 -1.143", "P 3.402 -1.143 1.143", "P 1.143 -1.143 3.402", "P -3.402 1.143 1.143", "P 1.143 3.402 -1.143"]}, "lattice_strain": {"method": "r²SCAN in VASP 6.6.1 (our patched build): the doped cell's stress, less the undoped cell's and corrected for the plane waves' cutoff and the forces left on its atoms, over the host's stiffness. This is the strain that would free the cell, to first order, averaged over the dopant's orientations. It includes the free carriers' own effect. The bands below are at the undoped lattice, and the gap's further change is the undoped host's under this strain, in r²SCAN.", "known_error": "Against measured lattices, for 17 dopants in Si, Ge, diamond, GaAs, GaSb and two oxides, the median error in the strain over the dopants' density was 0.25 Å³, or 9%, with every sign right, which passed our check. In those oxides, Nb's in SrTiO₃ was 1% too large, and Sn's in In₂O₃ 37% too small. It has no layered host.", "mean_linear_strain_percent": -0.416, "linear_strain_over_the_dopants'_density_ang3": -1.55, "gap's_further_change_eV": -0.017}, "bands": {"method": "Each method is a self-consistent run in VASP 6.6.1 (our patched build) on the structure above, with a Gaussian smearing of 0.08 eV and no spin–orbit coupling. Our own script unfolds its orbitals by projecting them on the host's Bloch states. A doped cell's band edge is where most of the weight of the host's edge state has gone, so the dopant's own states may lie in the gap beyond it. Where the dopant splits degenerate states, an edge or valley is the mean of those that fold onto one k-point of the cell. Changes are from the same cell with no dopant, and an edge's own shift is against the mean potential at the cores of the host's atoms beyond the dopant's neighbours. A share on an atom is that of the weight within all the atoms' spheres. Carriers count as free where over half of their orbital (or 35%, if that gives a whole number of them) lies on the host's few states nearest the edge, or nearly all on its nearest dozen, and the edge itself holds some. Two filled orbitals that share one such state evenly count as one. The plane waves reach 430 eV, with the PAW files B_GW, C_GW and P_GW. The undoped host's Fermi surface for that many carriers comes from fine k-meshes of its primitive cell, in the same method, at 0 K, and gives the rigid bands' values. The unfolded band's shift and slope at 4 pairs of k-points then give the values with the dopant, and those with the same carriers in a uniform background in its place. Those points lie away from the array's Bragg planes, on HSE06's surface for the nearest of 0.5, 1, 2 or 3 carriers in the cell. An ordered array also slows an orbital just by mixing in the host's states that it folds nearby, as a random alloy wouldn't. So the slope is divided by that which the same mixture of up to 14 of the nearest would have in the rigid bands. The Fermi level and the edges keep the array's repulsion between those states, except among nearly level ones, whose mean is taken. The optical mass is ne²/ε₀ωp², with ωp unscreened, so a measured plasma edge lies lower by about √ε∞. It has no enhancement by phonons. None of these functionals has the carriers' dynamical screening, which narrows a real doped crystal's gap, and only the hybrid has part of their exchange. The array folds host states near the conduction edge onto each other, and the dopant's self-consistent potential mixes them. The scattering potential is the root-mean-square matrix element between those that first become nearly level, about 0.10 eV from the edge and 1.39 Å⁻¹ apart, times the cell's volume. Where a second band is nearly level at the same wavevector, the mean includes the element with it too, which may be zero by symmetry. In the Born approximation the rate of scattering between them goes as its square. It isn't a mobility, and says nothing of scattering between other states. It's left out where the dopant mixes them strongly with further levels.", "known_error": "The masses missed our check against measured plasma energies: for 10 pairs of host and dopant, HSE06's median error was 32%, and the meta-GGAs' 19 to 34%. In HSE06, Mo in In₂O₃ got no mass, and counts as a miss. P in Ge was within 1%, Sn in In₂O₃ about 10% too light, C in GaAs 45% too heavy, and Nb in SrTiO₃ 65% too light. Two labs' masses for Al in ZnO themselves differ by a factor of 1.8. The rise of the absorption edge, or of the Fermi level over the valence edge, missed our check: for 10 donors in oxides and GaN, HSE06's was always above the measured one, by a median of 0.24 eV, or 82%, and the meta-GGAs' by 0.23 to 0.29 eV. It had the right order in 39 of the 41 pairs of one lab's samples that differ by over 0.05 eV. The gap's narrowing by carriers missed our check: for Si in β-Ga₂O₃ and Zn in GaAs, HSE06 gave only about 12% of that inferred from measurements, and the meta-GGAs about 5%. In our tests on F in ZnO and Al in Si, a cutoff of 620 eV with finer grids moved the meta-GGAs' change of gap, Fermi level and mass by at most 1%. For Al in 54 atoms of Si, a finer k-mesh moved HSE06's by 3%, 1% and under 1%. The array's shape matters. For 147 dopants in two shapes of cell, scaled to one concentration, r²SCAN's change of gap differed by a median of 0.012 eV (28% of it), and for one in ten by over 0.04 eV, or more than its own size. Between two shapes of cell, for 120 donors and acceptors in r²SCAN, the dopant's effect on the Fermi level differed by a median of 0.006 eV (2% of its depth), and for one in ten by over 0.04 eV (9%). Its effect on the mass differed by under 4% of the mass for nine in ten.", "HSE06, a screened hybrid": {"k_mesh": "3×3×3, through Γ", "spin": "It was run without spin.", "outcome": "Each dopant gives 1 free electron to the host's conduction band, or 2.7×10²¹ cm⁻³.", "undoped_gap_eV": 1.964, "gap_change_eV": -0.127, "conduction_edge": {"shift_eV": -0.271, "weight_kept_percent": 89, "on_the_dopant_percent": 6.6, "split_between": [{"shift_eV": -0.271, "weight_percent": 89}, {"shift_eV": 0.611, "weight_percent": 9}]}, "valence_edge": {"shift_eV": -0.143, "weight_kept_percent": 97, "on_the_dopant_percent": 2.2}, "free_electrons": {"with_the_dopant": {"fermi_level_above_the_conduction_edge_eV": 0.472, "fermi_level_above_the_valence_edge_eV": 2.308, "optical_mass_in_electron_masses": 0.433, "unscreened_plasma_energy_eV": 2.92}, "undoped_in_a_uniform_background": {"gap_change_eV": -0.07, "fermi_level_above_the_conduction_edge_eV": 0.486, "optical_mass_in_electron_masses": 0.424, "unscreened_plasma_energy_eV": 2.95}, "undoped_with_rigid_bands": {"fermi_level_above_the_conduction_edge_eV": 0.476, "optical_mass_in_electron_masses": 0.432, "unscreened_plasma_energy_eV": 2.92, "states_at_the_fermi_level_per_eV_cm3": 9.5e+21}}, "band_at_the_fermi_surface": {"slope_over_the_undoped_band's": 1.0, "at_each_pair_of_k_points": [1.04, 0.99, 0.99, 0.99], "with_only_the_seven_nearest_put_down_to_the_array": 0.98, "with_the_array's_own_slowing": 0.91, "weight_kept_percent": 81, "on_the_dopant_percent": 7.3, "mostly_in_its_shell": "s", "on_the_replaced_atom_when_undoped_percent": 2.4}, "scattering_potential_for_electrons_eV_ang3": 69.0, "notes": ["The dopant's effect on the Fermi level's depth is uncertain. Against the uniform background it's -0.01 eV by the sampled k-points, but -0.07 eV by the two cells' own k-meshes, of a depth of 0.47 eV."]}, "r²SCAN, a meta-GGA": {"k_mesh": "6×6×6, shifted off Γ", "spin": "It was run without spin.", "outcome": "Each dopant gives 1 free electron to the host's conduction band, or 2.7×10²¹ cm⁻³.", "undoped_gap_eV": 1.412, "gap_change_eV": -0.071, "conduction_edge": {"shift_eV": -0.216, "weight_kept_percent": 90, "on_the_dopant_percent": 6.5, "split_between": [{"shift_eV": -0.216, "weight_percent": 90}, {"shift_eV": 0.635, "weight_percent": 8}]}, "valence_edge": {"shift_eV": -0.146, "weight_kept_percent": 97, "on_the_dopant_percent": 2.3}, "free_electrons": {"with_the_dopant": {"fermi_level_above_the_conduction_edge_eV": 0.452, "fermi_level_above_the_valence_edge_eV": 1.793, "optical_mass_in_electron_masses": 0.455, "unscreened_plasma_energy_eV": 2.85}, "undoped_in_a_uniform_background": {"gap_change_eV": -0.02, "fermi_level_above_the_conduction_edge_eV": 0.469, "optical_mass_in_electron_masses": 0.441, "unscreened_plasma_energy_eV": 2.89}, "undoped_with_rigid_bands": {"fermi_level_above_the_conduction_edge_eV": 0.468, "optical_mass_in_electron_masses": 0.442, "unscreened_plasma_energy_eV": 2.89, "states_at_the_fermi_level_per_eV_cm3": 9.4e+21}, "rigid_bands'_change_with_spin_orbit_coupling": {"fermi_level's_depth_eV": 0.0, "optical_mass_percent": 0}}, "band_at_the_fermi_surface": {"slope_over_the_undoped_band's": 0.97, "at_each_pair_of_k_points": [0.99, 0.97, 0.97, 0.97], "with_only_the_seven_nearest_put_down_to_the_array": 0.95, "with_the_array's_own_slowing": 0.89, "weight_kept_percent": 81, "on_the_dopant_percent": 7.3, "mostly_in_its_shell": "s", "on_the_replaced_atom_when_undoped_percent": 2.3}, "scattering_potential_for_electrons_eV_ang3": 62.0, "notes": ["The dopant's effect on the Fermi level's depth is uncertain. Against the uniform background it's -0.02 eV by the sampled k-points, but +0.02 eV by the two cells' own k-meshes, of a depth of 0.45 eV."]}, "TASK, a meta-GGA made for band gaps": {"k_mesh": "6×6×6, shifted off Γ", "spin": "It was run without spin.", "outcome": "Each dopant gives 1 free electron to the host's conduction band, or 2.7×10²¹ cm⁻³.", "undoped_gap_eV": 1.481, "gap_change_eV": -0.099, "conduction_edge": {"shift_eV": -0.262, "weight_kept_percent": 88, "on_the_dopant_percent": 6.9, "split_between": [{"shift_eV": -0.262, "weight_percent": 88}, {"shift_eV": 0.646, "weight_percent": 10}]}, "valence_edge": {"shift_eV": -0.163, "weight_kept_percent": 97, "on_the_dopant_percent": 2.4}, "free_electrons": {"with_the_dopant": {"fermi_level_above_the_conduction_edge_eV": 0.484, "fermi_level_above_the_valence_edge_eV": 1.866, "optical_mass_in_electron_masses": 0.428, "unscreened_plasma_energy_eV": 2.94}, "undoped_in_a_uniform_background": {"gap_change_eV": -0.038, "fermi_level_above_the_conduction_edge_eV": 0.5, "optical_mass_in_electron_masses": 0.415, "unscreened_plasma_energy_eV": 2.98}, "undoped_with_rigid_bands": {"fermi_level_above_the_conduction_edge_eV": 0.496, "optical_mass_in_electron_masses": 0.417, "unscreened_plasma_energy_eV": 2.98, "states_at_the_fermi_level_per_eV_cm3": 8.7e+21}}, "band_at_the_fermi_surface": {"slope_over_the_undoped_band's": 0.97, "at_each_pair_of_k_points": [0.99, 0.97, 0.97, 0.97], "with_only_the_seven_nearest_put_down_to_the_array": 0.95, "with_the_array's_own_slowing": 0.89, "weight_kept_percent": 80, "on_the_dopant_percent": 7.6, "mostly_in_its_shell": "s", "on_the_replaced_atom_when_undoped_percent": 2.3}, "scattering_potential_for_electrons_eV_ang3": 70.0, "notes": ["The dopant's effect on the Fermi level's depth is uncertain. Against the uniform background it's -0.02 eV by the sampled k-points, but +0.03 eV by the two cells' own k-meshes, of a depth of 0.48 eV."]}, "LAK, a meta-GGA made for gaps and bonding": {"k_mesh": "6×6×6, shifted off Γ", "spin": "It was run without spin.", "outcome": "Each dopant gives 1 free electron to the host's conduction band, or 2.7×10²¹ cm⁻³.", "undoped_gap_eV": 1.768, "gap_change_eV": -0.086, "conduction_edge": {"shift_eV": -0.233, "weight_kept_percent": 89, "on_the_dopant_percent": 6.7, "split_between": [{"shift_eV": -0.233, "weight_percent": 88}, {"shift_eV": 0.61, "weight_percent": 9}]}, "valence_edge": {"shift_eV": -0.148, "weight_kept_percent": 97, "on_the_dopant_percent": 2.2}, "free_electrons": {"with_the_dopant": {"fermi_level_above_the_conduction_edge_eV": 0.445, "fermi_level_above_the_valence_edge_eV": 2.127, "optical_mass_in_electron_masses": 0.466, "unscreened_plasma_energy_eV": 2.82}, "undoped_in_a_uniform_background": {"gap_change_eV": -0.023, "fermi_level_above_the_conduction_edge_eV": 0.462, "optical_mass_in_electron_masses": 0.45, "unscreened_plasma_energy_eV": 2.86}, "undoped_with_rigid_bands": {"fermi_level_above_the_conduction_edge_eV": 0.46, "optical_mass_in_electron_masses": 0.451, "unscreened_plasma_energy_eV": 2.86, "states_at_the_fermi_level_per_eV_cm3": 9.4e+21}}, "band_at_the_fermi_surface": {"slope_over_the_undoped_band's": 0.97, "at_each_pair_of_k_points": [0.98, 0.97, 0.97, 0.97], "with_only_the_seven_nearest_put_down_to_the_array": 0.95, "with_the_array's_own_slowing": 0.88, "weight_kept_percent": 80, "on_the_dopant_percent": 7.5, "mostly_in_its_shell": "s", "on_the_replaced_atom_when_undoped_percent": 2.3}, "scattering_potential_for_electrons_eV_ang3": 65.0, "notes": ["The dopant's effect on the Fermi level's depth is uncertain. Against the uniform background it's -0.02 eV by the sampled k-points, but +0.03 eV by the two cells' own k-meshes, of a depth of 0.44 eV."]}, "agreement": "The methods agree on the number of free carriers. At the undoped lattice the gap narrows in HSE06, r²SCAN, TASK and LAK. Against the rigid bands', the optical mass changes by no more than 8% in HSE06, r²SCAN, TASK and LAK."}, "run_times": ["PBEsol relaxation of a doped cell in VASP, 6 runs (64 atoms): 243 to 395 s each on 8 vCPUs (AMD EPYC, Intel Xeon).", "r²SCAN relaxation of a doped cell in VASP (64 atoms): 425 s on 16 vCPUs (Intel Xeon).", "r²SCAN relaxation of a doped cell in VASP (64 atoms): 500 s on 32 vCPUs (AMD EPYC).", "r²SCAN relaxation of a doped cell in VASP (32 atoms): 154 s on 8 vCPUs (AMD EPYC).", "r²SCAN bands of the doped cell in VASP (32 atoms): 264 s on 8 vCPUs (AMD EPYC).", "r²SCAN stress of the doped cell in VASP (32 atoms): 287 s on 8 vCPUs (Intel Xeon).", "r²SCAN stress of the undoped cell in VASP (32 atoms): 164 s on 8 vCPUs (AMD EPYC).", "r²SCAN bands of the undoped cell in VASP (32 atoms): 249 s on 8 vCPUs (AMD EPYC).", "r²SCAN bands of the undoped cell with carriers in a uniform background in VASP (32 atoms): 214 s on 8 vCPUs (Intel Xeon).", "TASK bands of the doped cell in VASP (32 atoms): 135 s on 8 vCPUs (AMD EPYC).", "TASK bands of the undoped cell in VASP (32 atoms): 206 s on 8 vCPUs (Intel Xeon).", "TASK bands of the undoped cell with carriers in a uniform background in VASP (32 atoms): 268 s on 8 vCPUs (AMD EPYC).", "LAK bands of the doped cell in VASP (32 atoms): 290 s on 8 vCPUs (Intel Xeon).", "LAK bands of the undoped cell in VASP (32 atoms): 309 s on 8 vCPUs (AMD EPYC).", "LAK bands of the undoped cell with carriers in a uniform background in VASP (32 atoms): 303 s on 8 vCPUs (AMD EPYC).", "HSE06 bands of the doped cell in VASP (32 atoms): 788 s on 32 vCPUs (Intel Xeon).", "HSE06 bands of the undoped cell in VASP (32 atoms): 423 s on 32 vCPUs (Intel Xeon).", "HSE06 bands of the undoped cell with carriers in a uniform background in VASP (32 atoms): 718 s on 32 vCPUs (AMD EPYC)."]}